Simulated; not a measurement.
{"formula": "FeAu2ScO6", "space_group": "C2/c", "property": "electric field gradients and quadrupole couplings", "method": {"name": "r²SCAN+U (U = 2.5 eV on Fe)", "program": "dft", "known_error": "These runs use the DFT code's usual PAW data, as the ground state did."}, "notes": ["The gradients are for atoms at rest. Vzz is the tensor's principal value of largest size. A coupling is the size of eQVzz/h, for the isotope's tabulated quadrupole moment Q (Stone, IAEA, INDC(NDS)-0833, 2021). A site's number counts its element's sites in the structure's order.", "Spin–orbit coupling is left out, which can move the gradients at and beside Au. In our tests it moved some heavy elements' by next to nothing, and Bi's in Bi₂Se₃ by over half.", "The gradients are those of the magnetic state, whose order, uneven filling of the orbitals or slight distortion can give a site a gradient or an asymmetry that the structure's symmetry forbids. Where it makes a site's atoms differ, the largest is given. An NQR line leaves out the hyperfine field of that order, which would split it.", "The remaining notes are on the crystal's structure and ground state.", "In our tests on oxides, the gap in r²SCAN with a U missed measured ones by 0.5 eV on average, and was about as often too wide as too narrow.", "r²SCAN+U can choose the wrong magnetic order, or give one to a crystal that really has none."], "caution": "Some of these results are doubtful; see the notes after them.", "structure": {"cell": {"a": 11.655, "b": 7.42, "c": 5.869, "beta": 104.79}, "sites": [["Fe", "4e", 0, 0.1897, 0.25], ["Au", "8f", 0.243, 0.1354, 0.7395], ["Sc", "4e", 0, 0.6251, 0.25], ["O", "8f", 0.0743, 0.1859, 0.585], ["O", "8f", 0.0869, 0.413, 0.1261], ["O", "8f", 0.1776, 0.1169, 0.2182]], "relaxed_in": "r²SCAN+U (U = 2.5 eV on Fe)", "starting_structure": "a calculated one from the Alexandria database"}, "values": {"sites": {"Fe": {"Vzz_1e21_V_per_m2": -12.3, "asymmetry": 0.68}, "Au": {"Vzz_1e21_V_per_m2": -10.9, "asymmetry": 0.91, "Vzz_axis": "at 27° to its shortest bond (to O)", "isotope": "197Au", "quadrupole_coupling_size_MHz": 145, "highest_NQR_line_MHz": 81.6}, "Sc": {"Vzz_1e21_V_per_m2": 8.98, "asymmetry": 0.15, "isotope": "45Sc", "quadrupole_coupling_size_MHz": 47.8, "highest_NQR_line_MHz": 10.2}, "O1": {"Vzz_1e21_V_per_m2": 11.7, "asymmetry": 0.2, "isotope": "17O", "quadrupole_coupling_size_MHz": 7.22, "highest_NQR_line_MHz": 2.15}, "O2": {"Vzz_1e21_V_per_m2": 10.0, "asymmetry": 0.34, "isotope": "17O", "quadrupole_coupling_size_MHz": 6.2, "highest_NQR_line_MHz": 1.82}, "O3": {"Vzz_1e21_V_per_m2": -16.2, "asymmetry": 0.72, "isotope": "17O", "quadrupole_coupling_size_MHz": 10.1, "highest_NQR_line_MHz": 2.79}}}, "ground_state": {"method": "r²SCAN+U", "program": "dft", "energy_above_hull_meV_per_atom": 133, "magnetic_order": "antiferromagnetic"}, "notes_on_the_results": {"notes": ["By Löwdin's projections in the DFT code, Au's d orbitals hold 8.99 electrons, and dxy + dx²−y² − (dxz + dyz)/2 − dz² is +0.37, with z along the axis of Vzz. These counts move charge from anions to cations, so they compare only between sites with like neighbours, and to about 0.03 electron. A positive imbalance makes Vzz more positive, but uneven p orbitals, which aren't counted, often outweigh it.", "The gradient at Au is less sure than the known error says. Those of linear gold(I) were 11 to 38% too small, and those of square-planar gold(III) up to 1.9 mm/s off, most of all where the measured one is near zero.", "Where the asymmetry is near 1, Vzz's sign and axis say little."]}, "run_times": {"this_property": ["r²SCAN+U single point with electric field gradients (20 atoms, 168 k-points, spin-polarised): 5.2 min on 4 vCPUs (Intel Xeon).", "r²SCAN+U single point (20 atoms, 168 k-points, spin-polarised): 71 s on 16 vCPUs (AMD EPYC).", "Together these used 40 vCPU-minutes."]}}